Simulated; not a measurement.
{"formula": "Ni2GeO4", "space_group": "Fd-3m", "property": "relaxed structure and formation energy", "method": {"name": "r²SCAN+U (U = 2.4 eV on Ni)", "program": "dft", "known_error": "On oxides and halides with a U in our tests, it missed measured formation enthalpies by 0.03 eV per atom and volumes by 1% on average. Its competing phases and elements may have used one too. Put on one zero, their energies agreed within 0.13 meV per atom in nine of ten, but about one magnetic run in fifty ended in another state."}, "notes": ["A learned potential took the relaxation's first steps, and DFT finished it. No distortion of lower symmetry was looked for, except any that an order of spins or orbitals brings, so the crystal may be unstable against one.", "The hull is built from a list of measured and predicted phases of these elements, in the same method. Most of those were relaxed by a learned potential and then loosely by DFT, which in a few left the potential's cell as it was.", "The energies of the metals with a U, and of O₂, F₂ and Cl₂, each have a shift that is fitted to measured formation enthalpies.", "The formation energy is relative to Ni's fitted energy, diamond Ge and O₂'s fitted energy.", "Its gap is called direct or indirect in the zone of the magnetic cell, which is twice as large as the crystal's primitive cell and folds its bands.", "In our tests on oxides of divalent Mn or Ni, the gap in r²SCAN with a U was mostly too narrow, by up to 1.8 eV.", "r²SCAN+U can choose the wrong magnetic order, or give one to a crystal that really has none."], "caution": "Some of these results are doubtful; see the notes after them.", "values": {"formation_energy_eV_per_atom": -1.588, "energy_above_hull_meV_per_atom": 0, "band_gap_eV": 2.82, "gap_is_direct": true, "least_direct_gap_eV": 2.82, "density_g_per_cm3": 6.03, "volume_Å3_per_atom": 9.99, "magnetic_order": "antiferromagnetic", "kind_of_order_is_decided_in_this_method": true, "net_moment_μB_per_formula_unit": 0.0, "dimensions_of_bonding": 3, "is_polar": false, "nearest_neighbours_Å": {"Ge–O": 1.78, "Ni–O": 2.06}, "neighbours": {"Ni": "6 O at 2.06 Å [NiO₆ octahedron]", "Ge": "4 O at 1.78 Å [GeO₄ tetrahedron]", "O": "1 Ge at 1.78 Å and 3 Ni at 2.06 Å"}, "shortest_distances_of_other_pairs_Å": {"Ni–Ni": 2.91, "Ni–Ge": 3.42, "Ge–Ge": 3.57}, "lowest_mixture_of_other_formulas": [{"formula": "NiGeO3", "space_group": "R-3", "share_of_atoms": 0.714, "formation_energy_eV_per_atom": -1.661, "structure_is_by_analogy": true}, {"formula": "NiO", "space_group": "Fm-3m", "share_of_atoms": 0.286, "formation_energy_eV_per_atom": -1.234, "structure_is_from": "the Materials Project"}], "energy_above_that_mixture_meV_per_atom": -49}, "structure": {"origin_choice": 2, "cell": {"a": 8.239}, "sites": [["Ni", "16c", 0, 0, 0], ["Ge", "8b", 0.375, 0.375, 0.375], ["O", "32e", 0.2503, 0.2503, 0.2503]], "relaxed_in": "r²SCAN+U (U = 2.4 eV on Ni)", "before_relaxation": {"source": "a calculated one from the Materials Project", "space_group": "Fd-3m", "origin_choice": 2, "cell": {"a": 8.221}, "sites": [["Ni", "16c", 0, 0, 0], ["Ge", "8b", 0.375, 0.375, 0.375], ["O", "32e", 0.2497, 0.2497, 0.2497]]}}, "notes_on_the_results": {"notes": ["Through its 6 O, Ni shares edges with 6 Ni, and corners with 6 Ge. Through its 4 O, Ge shares corners with 12 Ni.", "Learned potentials relaxed some other structures of this formula and put them higher, and DFT didn't calculate them, so one may still be lower. The nearest is in space group Pnma, and is estimated to lie about 55 meV per atom higher.", "The relaxed crystal is itself among the listed phases, one from the Materials Project, and the Materials Project or the COD lists a sample in its space group.", "Occupations of the d shells' natural orbitals, out of 1 for each spin, with U = 2.4 eV on Ni: Ni, majority 1.00 × 3, 0.99 × 2 and minority 1.00 × 2, 0.99, 0.14 × 2."]}, "run_times": {"relaxation_and_ground_state": ["r²SCAN+U single point, 10 runs: from 4 s (14 atoms, 4×4×4 k-mesh, spin-polarised) to 78 s (28 atoms, 216 k-points, spin-polarised) on 4 vCPUs, summing to 3.8 min.", "r²SCAN+U relaxation (14 atoms, 4×4×4 k-mesh, spin-polarised, 5 steps): 8 s on 4 vCPUs (Intel Xeon 6975P-C).", "r²SCAN+U single point with band energies (28 atoms, 216 k-points, bands at 64 k-points, spin-polarised): 4 s on one H100 GPU.", "r²SCAN+U single point with band energies (28 atoms, 216 k-points, bands at 6 k-points, spin-polarised): 54 s on 4 vCPUs (AMD EPYC 9R45).", "Together these used 19 vCPU-minutes and 4 s of an H100."]}}